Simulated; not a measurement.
{"formula": "Ba3Ca4Sn4", "space_group": "Immm", "property": "band gap under pressure", "method": {"name": "r²SCAN, from cells of slightly less and more volume with the shape and atoms relaxed, at 0 K", "program": "dft", "known_error": "In our tests of r²SCAN on nine mostly stiff crystals without moments, the gap's dE/d ln V was on average 1.0 eV from the measured one and its dE/dP 7 meV per GPa, though a soft crystal's error per GPa can be many times that."}, "notes": ["The slopes leave out spin–orbit coupling, which can change them."], "caution": "Some of these results are doubtful; see the notes after them.", "values": {"gap_slope_with_pressure_meV_per_GPa": -18.4, "gap_slope_with_log_volume_eV": 0.56, "least_direct_gap_slope_with_log_volume_eV": -0.4, "hydrostatic_bulk_modulus_GPa": 30.4}, "structure": {"cell": {"a": 5.335, "b": 8.456, "c": 17.888}, "sites": [["Ba", "2a", 0, 0, 0], ["Ba", "4j", 0.5, 0, 0.3899], ["Ca", "8l", 0, 0.2907, 0.326], ["Sn", "4h", 0, 0.1799, 0.5], ["Sn", "4i", 0, 0, 0.2109]], "relaxed_in": "r²SCAN", "starting_structure": "a calculated one from the Alexandria database"}, "ground_state": {"method": "r²SCAN", "program": "dft", "energy_above_hull_meV_per_atom": 12, "band_gap_eV": 0.28, "band_gap_with_spin_orbit_eV": 0.24, "magnetic_order": "none"}, "notes_on_the_results": {"notes": ["With 1% less and more volume (steps of 0.01 in ln V), and the shape and atoms relaxed, the pressure changes by +0.31 and −0.30 GPa, which is a bulk modulus of 30.4 GPa. Each 1% of volume changes a by 0.26%, b by 0.45% and c by 0.29%.", "The r²SCAN gap changes by −5 meV when squeezed and by +7 meV when stretched, so dE/d ln V is 0.56 eV and dE/dP is −18.4 meV per GPa.", "The least direct gap changes by +5 meV when squeezed and by −3 meV when stretched, so its dE/d ln V is −0.40 eV and its dE/dP is 13.1 meV per GPa.", "A slope of under 1 eV in the volume is within the method's error, so even its sign is unsure.", "The remaining notes are on the crystal's structure and ground state.", "In r²SCAN, a gap as narrow as this crystal's is often half the real one, or less."]}, "run_times": {"this_property": ["r²SCAN relaxation in a fixed cell, 6 runs (11 atoms, 120 k-points): from 9 s (1 step) to 16 s (5 steps) on 16 vCPUs (AMD EPYC), summing to 79 s.", "r²SCAN single point with band energies, 3 runs (11 atoms, bands at 79 k-points): from 12 s (60 k-points) to 13 s (72 k-points) on 16 vCPUs (AMD EPYC), summing to 38 s.", "Together these used 31 vCPU-minutes."]}}